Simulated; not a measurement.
{"formula": "Tb3Ni6Al2", "space_group": "Im-3m", "property": "electric field gradients and quadrupole couplings", "method": {"name": "r²SCAN", "program": "our DFT code", "known_error": "In our tests on 74 crystals, 83 quadrupole couplings of various elements lay typically 10% from the measured ones, and within 25% four times in five, though small ones can be far off."}, "notes": ["The gradients are for atoms at rest. Vzz is the tensor's principal value of largest size. A coupling is the size of eQVzz/h, for the isotope's tabulated quadrupole moment Q (Stone, IAEA, INDC(NDS)-0833, 2021).", "The gradient at Ni is less sure than the known error says. In our repeats of gradients over 0.3 × 10²¹ V/m² that passed our other checks, our DFT code's and VASP's sizes differed by over a quarter at 17 of 48 sites of Ni and 12 of 44 of Ir, against 4% of all others.", "In our tests on five metals of lanthanides with 4f in the core, each relaxed in both codes, our DFT code's and VASP's gradients at atoms other than the lanthanide and Pt differed by up to a quarter, and small ones and their asymmetries by more.", "Any hyperfine field from the 4f moments of Tb is left out.", "The remaining notes are on the crystal's structure and ground state.", "Tb is calculated as trivalent, with its 4f electrons held in the core, so their moment and levels are left out. Its PAW file is pslibrary's, regenerated with an added f projector that was set by agreement with VASP."], "caution": "Some of these results are doubtful; see the notes after them.", "values": {"sites": {"Tb": {"Vzz_1e21_V_per_m2": null}, "Ni": {"Vzz_1e21_V_per_m2": -2.86, "asymmetry": 0.11, "isotope": "61Ni", "quadrupole_coupling_size_MHz": 11.2, "highest_NQR_line_MHz": 5.62}, "Al": {"Vzz_1e21_V_per_m2": 1.95, "asymmetry": 0.0, "Vzz_axis": "along ⟨111⟩", "isotope": "27Al", "quadrupole_coupling_size_MHz": 6.9, "highest_NQR_line_MHz": 2.07}}}, "structure": {"cell": {"a": 8.877}, "sites": [["Tb", "12e", 0.2941, 0, 0], ["Ni", "24h", 0, 0.3339, 0.3339], ["Al", "8c", 0.25, 0.25, 0.25]], "relaxed_in": "r²SCAN", "starting_structure": "a calculated one from the Materials Project"}, "ground_state": {"method": "r²SCAN", "program": "our DFT code", "energy_above_hull_meV_per_atom": 0, "magnetic_order_without_4f_moments": "none"}, "notes_on_the_results": {"notes": ["In 10²¹ V/m², Vzz comes out as +13.3 (asymmetry 0.00) at Tb. That isn't given as a value, since the 4f electrons are frozen as a round shell, which leaves out their own gradient.", "Among the atoms of Al, Vzz lies along 4 different directions.", "By Löwdin's projections, Al's p orbital along the axis of Vzz holds 0.85 electrons, and the two across it 0.86 each on average. These counts move charge from anions to cations, so they compare only between sites with like neighbours, and to about 0.03 electron. In our tests an imbalance of under 0.2 electron followed the gradient poorly.", "At Ni, a coarser mesh of k-points may change the gradient by up to a quarter, or by 0.04 × 10²¹ V/m² where it is small."]}, "run_times": {"this_property": ["Our DFT code, r²SCAN single point with electric field gradients (22 atoms, 500 k-points): 14 s on 16 vCPUs (AMD EPYC).", "Our DFT code, r²SCAN single point with electric field gradients (22 atoms, 7×7×7 k-mesh): 29 s on 4 vCPUs (AMD EPYC).", "Our DFT code, r²SCAN single point (22 atoms, 7×7×7 k-mesh): 47 s on 4 vCPUs (AMD EPYC).", "Together these used 8.8 vCPU-minutes."]}}